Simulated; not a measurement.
{"property": "binding energies and charge levels of a defect pair", "host": "α-Al₂O₃", "formula": "Al2O3", "space_group": "R-3c", "defect": "C on a site of Al next to N on a site of O", "symbol": "C_Al–N_O", "method": "The defects' values and the gaps are calculated by DFT, and not measured. The main ones are the hybrid HSE06's, with PBE0's and r²SCAN's beside them where those were obtained. The program is the DFT code, a plane-wave PAW code, at 420 eV, with one mean-value k-point in each supercell. In every functional the cell is held at r²SCAN's lattice, and the host's sites and the distances between them are r²SCAN's. At each charge r²SCAN relaxed many starts in the small cell (sites, bonds made or broken, spins and random moves), and the best of those in the main cell. HSE06 then relaxed the best few at the charges that might be stable, with further starts where a carrier might settle on one atom. PBE0, whose gap is wider, relaxed HSE06's lowest states again. Charged cells have Kumagai and Oba's correction (Phys. Rev. B 89, 195205), by our own code, with the static permittivity. Band edges are the perfect crystal's in the same functional, a hybrid's from a coarse mesh plus r²SCAN's change to a fine one, and they aren't shifted to the measured gap. As a check of the size, r²SCAN's lowest structures were relaxed again in the large cell. There is no spin–orbit coupling, dispersion term or vibrational energy. Each run's spin is collinear and fixed. Open shells with no net spin were tried only on dangling bonds in a covalent crystal, or where some moments had turned over by themselves. Holes on separate anions were mostly tried only with parallel spins, so their net spin is undecided.", "known_error": "Against 60 measured levels of pairs, most of them in Si and none a deep one in an oxide, this method's HSE06 missed by 0.09 eV on average and by at most 0.42, so close levels or spins may be in the wrong order, and 14 of the 60 came out metastable or at or beyond a band's edge. Against 18 measured binding energies HSE06 missed by 0.21 eV on average and by at most 0.74, nearly always binding too strongly. Other functionals' values weren't checked against measurements. Levels in wide-gap oxides and nitrides are probably less sure, since they move with the share of exact exchange. The large cell moved about 95% of r²SCAN's levels and bindings by 0.09 eV or less, though it tends to move a layered host's further. Searching 61 defects again, with three times the random moves, found a lower state in HSE06 for 5 of them, by 0.2 to 0.5 eV, and at 7 of 183 stable charges.", "definitions": "The two parts are nearest neighbours of their kinds of site, except where an atom has left its site and joins them, and an interstitial lies beside its partner or on an atom beside it. A binding energy is the separate parts' energy less the pair's, so it's positive where they attract. At a fixed charge the parts share it in the cheapest way that their counted states allow, which may leave a hole (h⁺) or an electron (e⁻) to the crystal. At a given Fermi level each has its own stable charge, and electrons come and go at that level. A neutral defect is the lowest of its neutral state and its charged ones with their carriers given to the crystal, at the band's edge or self-trapped. Each charge has the lowest sites, shape and spin that were found for it, so a level may join states on unlike sites. Levels are thermodynamic. Stable charges, structures and unlabelled values are HSE06's. A level at or just beyond an edge is of a localised state, and may lie inside the real gap, above all where HSE06's is too narrow. Another functional's values are for the same charges, from its own valence band, and may lie outside its own gap. They're left out where no such state was obtained in it, or its lowest isn't counted. A state isn't counted if a carrier has over 30% of its weight spread on the far half of the atoms, so shallow, hydrogen-like levels are missing, and such a donor or acceptor shows as charged across the gap. Nor is one in which the host breaks down at an extreme charge, by joining its anions with more holes than the parts bring or by further atoms leaving their sites, though most that have a milder charge's shape do count, as do most pairs with v_O at +2. Such states weren't searched in full. A state's energy is its cell's less the perfect cell's, with its electrons exchanged at the valence band's top and no reservoir for its atoms. Its nearest atoms are in Å from its middle. An atom's moment is the spin in its share of the cell, which can be a neighbour's dangling bond's. A small v is a vacancy.", "notes_with_values_in_HSE06_unless_they_name_another_method": ["Some of these results are doubtful; see the notes after them."], "band_gap_eV": {"HSE06": 8.11, "PBE0": 8.86, "r2SCAN": 7.14}, "binding_energies": {"at_fixed_charge": [{"reaction": "C_Al(+1) + N_O(+3) → C_Al–N_O(+4)", "binding_eV": {"HSE06": 2.75, "PBE0": 2.73, "r2SCAN": 2.63, "r2SCAN_in_the_large_cell": 2.66}}, {"reaction": "C_Al(+1) + N_O(-1) → C_Al–N_O(0)", "binding_eV": {"HSE06": 2.96, "PBE0": 2.96, "r2SCAN": 3.08, "r2SCAN_in_the_large_cell": 3.1}}, {"reaction": "C_Al(-1) + N_O(-1) → C_Al–N_O(-2)", "binding_eV": {"HSE06": 1.93, "PBE0": 1.94, "r2SCAN": 2.17, "r2SCAN_in_the_large_cell": 2.18}}, {"reaction": "C_Al(-2) + N_O(-1) → C_Al–N_O(-3)", "binding_eV": {"HSE06": 0.92, "PBE0": 0.92, "r2SCAN": 0.98, "r2SCAN_in_the_large_cell": 1.02}}, {"reaction": "C_Al(-3) + N_O(-1) → C_Al–N_O(-4)", "binding_eV": {"HSE06": -0.43, "PBE0": -0.42, "r2SCAN": -0.55, "r2SCAN_in_the_large_cell": -0.49}}, {"reaction": "C_Al(-3) + N_O(-1) + 2 e⁻ → C_Al–N_O(-6)", "doubt": "Undecided, since in HSE06 it would move by +1.0 eV with the rearranged states that aren't counted.", "binding_eV": {"HSE06": -0.06}}], "by_fermi_level_in_HSE06": [{"fermi_level": "the valence band's top", "reaction": "C_Al(+3) + N_O(+4) + 3 e⁻ → C_Al–N_O(+4)", "binding_eV": {"HSE06": 1.71}}, {"fermi_level": "mid-gap", "reaction": "C_Al(+1) + N_O(-1) → C_Al–N_O(0)", "binding_eV": {"HSE06": 2.96}}, {"fermi_level": "the conduction band's bottom", "reaction": "C_Al(-3) + N_O(-1) + 2 e⁻ → C_Al–N_O(-6)", "doubt": "Undecided, since in HSE06 it would move by +1.0 eV with the rearranged states that aren't counted.", "binding_eV": {"HSE06": -0.06}}], "between_neutral_defects_in_HSE06": {"binding_eV": {"HSE06": 4.78}, "with_their_carriers_in_the_crystal": []}}, "stable_charges_in_HSE06": [4, 0, -2, -3, -4, -6], "charge_transition_levels": [{"transition": "(+4/0)", "above_valence_band_eV": {"HSE06": 1.52, "PBE0": 1.9, "r2SCAN": 0.58, "r2SCAN_in_the_large_cell": 0.59}, "below_conduction_band_in_HSE06_eV": 6.59}, {"transition": "(0/-2)", "above_valence_band_eV": {"HSE06": 5.4, "PBE0": 5.79, "r2SCAN": 4.5, "r2SCAN_in_the_large_cell": 4.49}, "below_conduction_band_in_HSE06_eV": 2.7}, {"transition": "(-2/-3)", "above_valence_band_eV": {"HSE06": 7.23, "PBE0": 7.62, "r2SCAN": 6.44, "r2SCAN_in_the_large_cell": 6.42}, "below_conduction_band_in_HSE06_eV": 0.87}, {"transition": "(-3/-4)", "above_valence_band_eV": {"HSE06": 7.3, "PBE0": 7.69, "r2SCAN": 6.69, "r2SCAN_in_the_large_cell": 6.68}, "below_conduction_band_in_HSE06_eV": 0.8}, {"transition": "(-4/-6)", "above_valence_band_eV": {"HSE06": 7.92, "PBE0": 8.31, "r2SCAN": 7.19, "r2SCAN_in_the_large_cell": 7.24}, "below_conduction_band_in_HSE06_eV": 0.18}], "levels_of_metastable_charges_between": [{"transition": "(+4/+3)", "above_valence_band_eV": {"HSE06": 1.86, "r2SCAN": 0.82}, "below_conduction_band_in_HSE06_eV": 6.25}, {"transition": "(+3/+2)", "above_valence_band_eV": {"HSE06": 1.36, "r2SCAN": 0.45}, "below_conduction_band_in_HSE06_eV": 6.75}, {"transition": "(+2/+1)", "above_valence_band_eV": {"HSE06": 1.66, "r2SCAN": 0.49}, "below_conduction_band_in_HSE06_eV": 6.45}, {"transition": "(+1/0)", "above_valence_band_eV": {"HSE06": 1.19, "r2SCAN": 0.57}, "below_conduction_band_in_HSE06_eV": 6.92}, {"transition": "(0/-1)", "above_valence_band_eV": {"HSE06": 5.8, "r2SCAN": 4.89}, "below_conduction_band_in_HSE06_eV": 2.3}, {"transition": "(-1/-2)", "above_valence_band_eV": {"HSE06": 5.0, "r2SCAN": 4.1}, "below_conduction_band_in_HSE06_eV": 3.1}, {"transition": "(-5/-6)", "above_valence_band_eV": {"HSE06": 7.58, "r2SCAN": 6.91}, "below_conduction_band_in_HSE06_eV": 0.52}], "parts_alone": {"C_Al": {"stable_charges_in_HSE06": [3, 2, 1, 0, -1, -3], "charge_transition_levels": [{"transition": "(+3/+2)", "above_valence_band_eV": {"HSE06": 0.26, "PBE0": 0.63, "r2SCAN": -0.33, "r2SCAN_in_the_large_cell": -0.34}, "below_conduction_band_in_HSE06_eV": 7.85}, {"transition": "(+2/+1)", "above_valence_band_eV": {"HSE06": 0.6, "PBE0": 0.98, "r2SCAN": 0.0, "r2SCAN_in_the_large_cell": 0.03}, "below_conduction_band_in_HSE06_eV": 7.51}, {"transition": "(+1/0)", "above_valence_band_eV": {"HSE06": 4.75, "PBE0": 5.13, "r2SCAN": 3.79, "r2SCAN_in_the_large_cell": 3.77}, "below_conduction_band_in_HSE06_eV": 3.36}, {"transition": "(0/-1)", "above_valence_band_eV": {"HSE06": 5.03, "PBE0": 5.42, "r2SCAN": 4.3, "r2SCAN_in_the_large_cell": 4.29}, "below_conduction_band_in_HSE06_eV": 3.08}, {"transition": "(-1/-3)", "above_valence_band_eV": {"HSE06": 6.09, "PBE0": 6.47, "r2SCAN": 5.21, "r2SCAN_in_the_large_cell": 5.21}, "below_conduction_band_in_HSE06_eV": 2.02}], "levels_of_metastable_charges_between": [{"transition": "(-1/-2)", "above_valence_band_eV": {"HSE06": 6.22, "PBE0": 6.6, "r2SCAN": 5.25, "r2SCAN_in_the_large_cell": 5.25}, "below_conduction_band_in_HSE06_eV": 1.89}, {"transition": "(-2/-3)", "above_valence_band_eV": {"HSE06": 5.96, "PBE0": 6.34, "r2SCAN": 5.16, "r2SCAN_in_the_large_cell": 5.16}, "below_conduction_band_in_HSE06_eV": 2.15}]}, "N_O": {"stable_charges_in_HSE06": [4, 3, 2, 1, 0, -1], "charge_transition_levels": [{"transition": "(+4/+3)", "above_valence_band_eV": {"HSE06": 0.18, "PBE0": 0.57, "r2SCAN": -0.63, "r2SCAN_in_the_large_cell": -0.61}, "below_conduction_band_in_HSE06_eV": 7.92}, {"transition": "(+3/+2)", "above_valence_band_eV": {"HSE06": 0.97, "PBE0": 1.35, "r2SCAN": -0.07, "r2SCAN_in_the_large_cell": -0.07}, "below_conduction_band_in_HSE06_eV": 7.14}, {"transition": "(+2/+1)", "above_valence_band_eV": {"HSE06": 1.11, "PBE0": 1.5, "r2SCAN": 0.1, "r2SCAN_in_the_large_cell": 0.1}, "below_conduction_band_in_HSE06_eV": 7.0}, {"transition": "(+1/0)", "above_valence_band_eV": {"HSE06": 1.27, "PBE0": 1.65, "r2SCAN": 0.53, "r2SCAN_in_the_large_cell": 0.54}, "below_conduction_band_in_HSE06_eV": 6.84}, {"transition": "(0/-1)", "above_valence_band_eV": {"HSE06": 2.94, "PBE0": 3.32, "r2SCAN": 2.23, "r2SCAN_in_the_large_cell": 2.23}, "below_conduction_band_in_HSE06_eV": 5.17}]}}, "states": [{"method": "HSE06", "charge": 6, "stable_for_fermi_levels_eV": null, "net_spin_μB": 0, "structure": "One C lies between the sites, with 3 O at 1.25 to 1.30 Å. One N lies between the sites, with 2 O at 1.24 to 1.28 Å and 1 Al at 2.28 Å. A 6-fold site of Al is empty, 1.24 Å from the C and 1.22 Å from the N. A 4-fold site of O is empty, 2.89 Å from the C and 1.68 Å from the N. The two empty sites are 1.86 Å apart. Those two atoms are 2.39 Å apart. Of the host's other atoms, these have drawn apart: Al–O from 1.97 to 2.58 Å and O–Al from 1.97 to 2.58 Å.", "energy_eV": {"HSE06": 474.016}, "of_which_Kumagai_Oba_correction_eV": 5.607}, {"method": "HSE06", "charge": 5, "stable_for_fermi_levels_eV": null, "net_spin_μB": 1, "structure": "One C lies 0.88 Å from a 6-fold site of Al, with 3 O at 1.32 to 1.39 Å and 1 N at 1.50 Å. One N lies 0.75 Å from a 6-fold site of Al, with 2 O at 1.27 to 1.34 Å and 1 C at 1.50 Å. A 4-fold site of O is empty, 2.58 Å from the C and 1.86 Å from the N. Those two atoms are 1.50 Å apart. Its largest moments, in μB, are 0.50 on N, 0.23 on O and 0.13 on O.", "energy_eV": {"HSE06": 472.944}, "of_which_Kumagai_Oba_correction_eV": 3.881}, {"method": "HSE06", "charge": 4, "stable_for_fermi_levels_eV": [0.0, 1.52], "net_spin_μB": 0, "structure": "One C lies 0.80 Å from a 6-fold site of Al, with 3 O at 1.34 to 1.41 Å and 1 N at 1.46 Å. One N lies 0.72 Å from a 6-fold site of Al, with 2 O at 1.37 to 1.46 Å and 1 C at 1.46 Å. A 4-fold site of O is empty, 2.50 Å from the C and 1.68 Å from the N. Those two atoms are 1.46 Å apart.", "energy_eV": {"HSE06": 472.302}, "of_which_Kumagai_Oba_correction_eV": 2.431, "nearest_atoms": ["C -0.08 -1.10 -0.58", "N 0.62 0.09 -0.11", "O -0.58 -1.85 0.41", "O 1.79 -0.36 0.45", "O -1.12 -0.67 -1.41", "O 0.82 -1.76 -1.44", "O 0.93 0.78 -1.36", "Al -2.41 0.86 1.66", "Al 0.25 2.43 -0.67", "Al 0.24 2.39 2.15", "Al -2.32 -1.96 -0.64", "O -0.54 3.42 0.72", "O 1.60 2.30 0.70", "Al 0.19 -0.52 -3.01", "O -1.46 2.11 2.80", "O -1.41 2.28 -1.38"], "next_state_found": {"method": "HSE06", "higher_by_eV": {"HSE06": 0.16}, "net_spin_μB": 0, "structure": "One C lies 0.67 Å from a 6-fold site of Al, with 3 O at 1.35 to 1.43 Å and 1 N at 1.48 Å. One N lies 0.85 Å from a 6-fold site of Al, with 2 O at 1.42 Å and 1 C at 1.48 Å. A 4-fold site of O is empty, 2.46 Å from the C and 1.56 Å from the N. Those two atoms are 1.48 Å apart."}}, {"method": "HSE06", "charge": 3, "stable_for_fermi_levels_eV": null, "net_spin_μB": 1, "structure": "One C lies 0.76 Å from a 6-fold site of Al, with 3 O at 1.38 to 1.41 Å and 1 N at 1.43 Å. One N lies 0.70 Å from a 6-fold site of Al, with 1 O at 1.35 Å and 1 C at 1.43 Å. A 4-fold site of O is empty, 2.45 Å from the C and 1.54 Å from the N. Those two atoms are 1.43 Å apart. Its largest moments, in μB, are 0.70 on N and 0.13 on O.", "energy_eV": {"HSE06": 474.16}, "of_which_Kumagai_Oba_correction_eV": 1.32}, {"method": "HSE06", "charge": 2, "stable_for_fermi_levels_eV": null, "net_spin_μB": 0, "structure": "One C lies 0.66 Å from a 6-fold site of Al, with 2 O at 1.27 to 1.30 Å and 1 N at 1.38 Å. One N lies 0.94 Å from a 4-fold site of O, with 1 C at 1.38 Å, 1 O at 1.48 Å and 2 Al at 2.16 to 2.30 Å. Those two atoms are 1.38 Å apart.", "energy_eV": {"HSE06": 475.521}, "of_which_Kumagai_Oba_correction_eV": 0.566}, {"method": "HSE06", "charge": 1, "stable_for_fermi_levels_eV": null, "net_spin_μB": 1, "structure": "One C lies 0.80 Å from a 6-fold site of Al, with 2 O at 1.30 Å and 1 N at 1.34 Å. One N lies 0.41 Å from a 4-fold site of O, with 1 C at 1.34 Å, 3 Al at 2.05 to 2.43 Å and 5 O at 2.29 to 2.66 Å. Those two atoms are 1.34 Å apart. Its largest moments, in μB, are 0.62 on N and 0.21 on O.", "energy_eV": {"HSE06": 477.176}, "of_which_Kumagai_Oba_correction_eV": 0.123}, {"method": "HSE06", "charge": 0, "stable_for_fermi_levels_eV": [1.52, 5.4], "net_spin_μB": 0, "structure": "One C lies 0.89 Å from a 6-fold site of Al, with 1 N at 1.29 Å and 2 O at 1.35 Å. One N lies 0.30 Å from a 4-fold site of O, with 1 C at 1.29 Å, 3 Al at 1.94 to 2.14 Å and 2 O at 2.32 Å. Those two atoms are 1.29 Å apart.", "energy_eV": {"HSE06": 478.364}, "of_which_Kumagai_Oba_correction_eV": 0, "nearest_atoms": ["C 0.31 -0.57 -0.01", "N -0.31 0.57 0.01", "O -0.34 -1.75 0.01", "O 1.65 -0.67 0.00", "Al -2.07 0.70 0.79", "Al 0.34 2.11 1.28", "Al 0.38 2.00 -1.42"]}, {"method": "HSE06", "charge": -1, "stable_for_fermi_levels_eV": null, "net_spin_μB": 1, "structure": "One C lies between the sites, with 1 N at 1.38 Å and 2 O at 1.44 Å. One N lies on a 4-fold site of O, with 1 C at 1.38 Å, 3 Al at 1.90 to 2.01 Å and 2 O at 2.44 to 2.45 Å. A 6-fold site of Al is empty, 1.10 Å from the C and 1.69 Å from the N. Those two atoms are 1.38 Å apart. Its largest moments, in μB, are 0.63 on C and 0.10 on N.", "energy_eV": {"HSE06": 484.167}, "of_which_Kumagai_Oba_correction_eV": 0.21}, {"method": "HSE06", "charge": -2, "stable_for_fermi_levels_eV": [5.4, 7.23], "net_spin_μB": 0, "structure": "One C lies 0.67 Å from a 6-fold site of Al, with 1 N at 1.21 Å, 6 O at 2.26 to 2.89 Å and 4 Al at 2.47 to 2.88 Å. One N lies on a 4-fold site of O, with 1 C at 1.21 Å and 3 Al at 1.92 to 2.11 Å. Those two atoms are 1.21 Å apart.", "energy_eV": {"HSE06": 489.168}, "of_which_Kumagai_Oba_correction_eV": 0.743, "nearest_atoms": ["C 0.25 -0.49 -0.26", "N -0.25 0.49 0.26", "Al -1.95 0.37 1.12", "Al 0.53 1.81 1.56", "Al 0.59 1.77 -1.20", "O -0.56 -2.52 0.28", "O 2.42 -1.10 0.28", "O -1.07 -1.00 -2.13", "O 1.30 0.45 -2.15", "O -0.19 3.03 0.22", "O 1.99 1.78 0.20"], "next_state_found": {"method": "HSE06", "higher_by_eV": {"HSE06": 0.12}, "net_spin_μB": 0, "structure": "One C lies between the sites, with 1 N at 1.21 Å, 5 O at 2.22 to 2.76 Å and 4 Al at 2.44 to 2.84 Å. One N lies on a 4-fold site of O, with 1 C at 1.21 Å, 3 Al at 2.00 to 2.15 Å and 2 O at 2.59 Å. A 6-fold site of Al is empty, 1.45 Å from the C and 1.77 Å from the N. Those two atoms are 1.21 Å apart."}}, {"method": "HSE06", "charge": -3, "stable_for_fermi_levels_eV": [7.23, 7.3], "net_spin_μB": 1, "structure": "One C lies between the sites, with 1 N at 1.29 Å, 3 Al at 2.04 to 2.50 Å and 4 O at 2.21 to 2.47 Å. One N lies on a 4-fold site of O, with 1 C at 1.29 Å and 3 Al at 1.90 to 2.03 Å. A 6-fold site of Al is empty, 1.41 Å from the C and 1.90 Å from the N. Those two atoms are 1.29 Å apart. Its largest moments, in μB, are 0.67 on C and 0.10 on N.", "energy_eV": {"HSE06": 496.4}, "of_which_Kumagai_Oba_correction_eV": 1.551, "nearest_atoms": ["C 0.13 -0.19 0.60", "N -0.47 0.84 0.12", "Al -2.15 0.72 1.01", "Al 0.37 1.95 -1.25", "Al 0.32 2.16 1.44", "Al 0.28 -0.62 2.59", "O -0.74 -2.17 0.17", "O 1.10 -1.99 -2.17", "O -1.21 -0.65 -2.19", "O 1.14 0.68 -2.19", "O 2.34 -0.78 0.14", "O 1.34 0.84 2.34", "Al 0.34 -0.65 -3.18", "O -1.52 -0.59 2.38", "O -0.39 3.38 0.15"], "next_state_found": {"method": "HSE06", "higher_by_eV": {"HSE06": 0.26}, "net_spin_μB": 1, "structure": "One C lies on a 4-fold site of O, with 1 N at 1.23 Å and 3 Al at 1.96 to 2.19 Å. One N lies between the sites, with 1 C at 1.23 Å, 4 Al at 2.18 to 2.70 Å and 6 O at 2.25 to 2.81 Å. A 6-fold site of Al is empty, 1.80 Å from the C and 1.60 Å from the N. Those two atoms are 1.23 Å apart. Its largest moments, in μB, are 0.53 on N and 0.19 on C."}}, {"method": "HSE06", "charge": -4, "stable_for_fermi_levels_eV": [7.3, 7.92], "net_spin_μB": 0, "structure": "One C lies on a 4-fold site of O, with 1 N at 1.29 Å and 3 Al at 1.93 to 2.17 Å. One N lies between the sites, with 1 C at 1.29 Å, 3 Al at 1.87 to 2.12 Å and 2 O at 2.17 to 2.30 Å. A 6-fold site of Al is empty, 1.84 Å from the C and 1.66 Å from the N. Those two atoms are 1.29 Å apart. Of the host's other atoms, these have drawn apart: Al–O from 1.97 to 2.65 Å and Al–O from 1.97 to 2.65 Å.", "energy_eV": {"HSE06": 503.702}, "of_which_Kumagai_Oba_correction_eV": 2.728, "nearest_atoms": ["C -0.59 0.69 0.02", "N 0.34 0.09 0.69", "Al 0.22 -0.68 2.39", "Al -2.28 0.54 0.94", "Al 0.28 1.86 -1.29", "O -0.82 -2.30 0.19", "Al 2.39 0.53 0.82", "O -1.30 -0.76 -2.16", "Al 0.27 2.06 1.46", "O 1.00 -2.13 -2.18", "O 1.07 0.57 -2.20", "O 1.24 0.80 2.54", "O 2.25 -1.05 0.09", "Al 0.25 -0.77 -3.17", "O 1.74 2.08 0.13"], "next_state_found": {"method": "HSE06", "higher_by_eV": {"HSE06": 0.16}, "net_spin_μB": 0, "structure": "One C lies between the sites, with 1 N at 1.35 Å, 3 Al at 1.95 to 2.19 Å and 2 O at 2.16 to 2.22 Å. One N lies on a 4-fold site of O, with 1 C at 1.35 Å and 3 Al at 1.88 to 2.00 Å. A 6-fold site of Al is empty, 1.76 Å from the C and 1.90 Å from the N. Those two atoms are 1.35 Å apart."}}, {"method": "HSE06", "charge": -5, "stable_for_fermi_levels_eV": null, "net_spin_μB": 1, "structure": "One O lies between the sites, with 1 C at 1.34 Å, 1 Al at 1.80 Å and 1 O at 2.30 Å. One C lies on a 4-fold site of O, with 1 O at 1.34 Å and 3 Al at 1.86 to 2.05 Å. One N lies on a 4-fold site of O, with 4 Al at 1.76 to 1.93 Å. A 6-fold site of Al is empty, 1.22 Å from the O, 1.93 Å from the C and 3.30 Å from the N. Of the host's other atoms, these have drawn together: Al–Al from 3.50 to 2.87 Å. Of the host's other atoms, these have drawn apart: O–Al from 1.97 to 2.75 Å, Al–O from 1.86 to 2.53 Å and Al–O from 1.97 to 2.59 Å. Its largest moments, in μB, are 0.49 on C and 0.27 on O.", "energy_eV": {"HSE06": 511.966}, "of_which_Kumagai_Oba_correction_eV": 4.382}, {"method": "HSE06", "charge": -6, "stable_for_fermi_levels_eV": [7.92, 8.11], "net_spin_μB": 0, "structure": "One C lies 0.70 Å from a 4-fold site of O, with 1 N at 1.50 Å and 4 Al at 1.83 to 2.10 Å. One N lies 0.83 Å from a 4-fold site of O, with 1 C at 1.50 Å, 3 Al at 1.80 to 1.83 Å and 1 O at 2.28 Å. A 6-fold site of Al is empty, 2.00 Å from the C and 2.49 Å from the N. Those two atoms are 1.50 Å apart. Of the host's other atoms, these have drawn together: Al–Al from 3.50 to 2.53 Å, Al–Al from 3.50 to 2.76 Å and Al–Al from 3.50 to 2.78 Å. Of the host's other atoms, these have drawn apart: Al–O from 1.97 to 2.88 Å, Al–O from 1.97 to 3.03 Å, Al–O from 1.97 to 2.60 Å, Al–O from 1.86 to 2.71 Å and Al–O from 1.97 to 2.82 Å, and 2 more pairs.", "energy_eV": {"HSE06": 519.55}, "of_which_Kumagai_Oba_correction_eV": 5.71, "nearest_atoms": ["C -0.61 0.57 -0.01", "N -0.45 -0.59 -0.93", "Al -1.18 -1.38 0.51", "Al -1.17 -1.16 -2.50", "Al 1.19 -0.07 -1.55", "Al -1.46 1.57 -1.28", "Al -1.22 1.10 1.70", "Al 0.73 1.94 0.32", "O 2.86 -0.13 1.83", "O 0.00 -1.49 1.87", "O 0.34 1.73 2.01", "O 2.00 1.25 -0.57", "O 1.97 -1.40 -0.57", "O 0.52 -1.63 -2.71", "O -0.55 -3.03 -0.36", "O -0.58 3.09 -0.41", "O -2.21 0.28 -2.62"]}], "search": {"charges_tried": [-8, -7, -6, -5, -4, -3, -2, -1, 0, 1, 2, 3, 4, 5, 6], "r2SCAN_relaxations_in_the_small_cell": 832, "r2SCAN_relaxations_in_the_main_cell": 107, "HSE06_relaxations": 54}, "host_crystal": {"lattice": "relaxed in r²SCAN", "primitive_cell_Å": ["-4.7587 0.0000 0.0000", "2.3794 -4.1212 0.0000", "-2.3794 1.3737 4.3315"], "atoms_Å": ["Al -4.7587 0.0000 1.9243", "Al 0.0000 -2.7474 2.4072", "Al -2.3794 -1.3737 0.2415", "Al -2.3794 -1.3737 4.0901", "O -3.3008 0.0000 3.2487", "O -1.4579 -2.7474 1.0829", "O -3.1083 -2.8586 3.2487", "O -1.6504 0.1112 1.0829", "O -0.7289 -1.2626 3.2487", "O -4.0298 -1.4849 1.0829"], "static_permittivity_in_r2SCAN_xx_yy_zz": [9.3, 9.3, 11.3], "supercells": {"small": {"atoms": 80, "nearest_image_Å": 9.5}, "main": {"atoms": 190, "nearest_image_Å": 12.7, "matrix": [[-2, -3, -1], [0, 2, -1], [3, 0, -1]], "k_point": [0.23, -0.23, -0.25]}, "large": {"atoms": 380, "nearest_image_Å": 16.1}}}, "notes_on_the_results": {"notes_with_values_in_HSE06_unless_they_name_another_method": ["C_Al–N_O(+4) has rearranged so that the N lies 0.72 Å from a site of Al, so its binding and levels aren't those of a plain pair on nearest sites.", "C_Al–N_O(-4) has rearranged so that the C lies 0.15 Å from a site of O, so its binding and levels aren't those of a plain pair on nearest sites.", "C_Al–N_O(-4) has a charge correction of 2.7 eV, so its energy is less sure.", "C_Al–N_O(-6) is metastable: in r²SCAN the same atoms are 1.89 eV lower as another defect, which isn't counted and wasn't itself searched. There: One O lies between the sites, with 1 C at 1.49 Å, 2 Al at 1.79 to 1.83 Å and 2 O at 2.25 to 2.26 Å. One Al lies between the sites, with 1 N at 1.87 Å, 1 C at 1.93 Å and 4 O at 1.96 to 2.05 Å. One N lies on a 4-fold site of O, with 4 Al at 1.85 to 1.87 Å. One C lies on a 4-fold site of O, with 1 O at 1.49 Å and 4 Al at 1.93 to 1.98 Å. A 6-fold site of Al is empty, 2.16 Å from the O, 1.95 Å from the Al and 3.33 Å from the N. A 6-fold site of Al is empty, 4.46 Å from the O, 1.90 Å from the Al and 1.93 Å from the N. The two empty sites are 3.85 Å apart.", "C_Al–N_O(-6) has rearranged so that the C lies 0.70 Å from a site of O, so its binding and levels aren't those of a plain pair on nearest sites.", "C_Al–N_O(-6) has more electrons than such parts usually hold, near the conduction band, so some may be the host's own.", "C_Al–N_O(-6) has a charge correction of 5.7 eV, so its energy is less sure.", "C_Al–N_O(-6) fits a point charge poorly, so its correction may be off by 0.4 eV, by a rough estimate.", "C_Al–N_O(-6) has a state in which atoms of the host have left their sites, which isn't counted, whether the host or a guest holds the further electrons. It would lie under the more positive charges for a Fermi level above 7.43 eV. The state that is given lies 0.99 eV above it.", "C_Al–N_O(-5) has a state in which atoms of the host have left their sites, which isn't counted, whether the host or a guest holds the further electrons. It would lie under the more positive charges for a Fermi level above 7.16 eV.", "C_Al–N_O(-4) has a state in which atoms of the host have left their sites, which isn't counted, whether the host or a guest holds the further electrons. It would lie under the more positive charges for a Fermi level above 7.18 eV. The state that is given lies 0.17 eV above it.", "C_Al–N_O(+5) has a state in which atoms of the host have joined or left their sites, which isn't counted, whether the host or a guest holds the further holes. It would lie under the less positive charges for a Fermi level below 0.38 eV.", "C_Al(-2) has more of the host's atoms off their sites than at +1, so its further carriers may be held by the rearranged host as much as by the defect.", "C_Al(-3) has another spin within 0.1 eV, so its spin is undecided.", "C_Al(-3) has more of the host's atoms off their sites than at +1, so its further carriers may be held by the rearranged host as much as by the defect.", "C_Al(-5) has a state in which atoms of the host have left their sites, which isn't counted, whether the host or a guest holds the further electrons. It would lie under the more positive charges for a Fermi level above 6.60 eV.", "C_Al(-4) has a state in which atoms of the host have left their sites, which isn't counted, whether the host or a guest holds the further electrons. It would lie under the more positive charges for a Fermi level above 6.11 eV.", "N_O(+4) has a charge correction of 2.7 eV, so its energy is less sure.", "N_O(+1) has another spin within 0.1 eV, so its spin is undecided.", "N_O(+5) has a state in which atoms of the host have joined or left their sites, which isn't counted, whether the host or a guest holds the further holes. It would lie under the less positive charges for a Fermi level below 0.24 eV."]}, "run_times": ["search of many r²SCAN relaxations, four at a time, in the small cell, 18 runs (80 atoms): 432 to 1,431 s each on 16 vCPUs (AMD EPYC, Intel Xeon).", "r²SCAN relaxation, in the main cell, 114 runs: 32 to 349 s each on 8 vCPUs (AMD EPYC, Intel Xeon).", "HSE06 band edges, in the primitive cell (10 atoms): 9 s on 32 vCPUs (AMD EPYC).", "r²SCAN band edges, in the primitive cell, 2 runs (10 atoms): 8 to 29 s each on 32 vCPUs (AMD EPYC).", "HSE06 relaxation, in the main cell, 55 runs: 5 to 27 s each on one H100.", "r²SCAN relaxation, in the large cell: 32 s on 32 vCPUs (AMD EPYC).", "r²SCAN relaxation, in the large cell, 6 runs: 6 to 10 s each on one H100.", "PBE0 relaxation, in the main cell, 7 runs: 5 to 9 s each on one H100.", "PBE0 band edges, in the primitive cell (10 atoms): 10 s on 32 vCPUs (AMD EPYC)."]}